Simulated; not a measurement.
{"material": "amorphous Ta₃₅Te₆₅ oxide", "nominal_atomic_percent": {"O": 68.5, "Ta": 11.02, "Te": 20.47}, "how_its_cells_were_made": "The learned potential PET-MAD-S 1.6 cooled 6 melts of about 100 atoms (starting temperature 4100 to 4300 K) at 90 to 95 K/ps, with its pressure corrected to DFT's, to 45% of their starting temperature, and then to 300 K in a few ps. VASP, in r²SCAN+rVV10 without spin, then relaxed each glass's atoms and volume at 0 K. Springs kept the hot anions from pairing. So fast a quench leaves more disorder than a real glass has, and the composition may really crystallise or unmix.", "cell": "Number 2 of 6. One cell's values scatter about the glass's.", "atoms_in_the_cell": {"O": 67, "Ta": 10, "Te": 21}, "structure": {"method": "A learned potential's quench, last relaxed in r²SCAN+rVV10 by our DFT code.", "cubic_cell_side_angstrom": 11.428, "positions_angstrom": {"O": [[11.32, 6.39, 5.43], [1.12, 5.88, 9.68], [10.87, 4.81, 7.92], [4.34, 2.53, 1.92], [1.67, 11.27, 4.48], [2.9, 2.44, 11.12], [9.54, 2.03, 9.59], [11.2, 1.48, 4.14], [3.99, 10.2, 4.84], [9.5, 2.96, 6.34], [6.84, 7.83, 6.17], [9.28, 11.22, 3.29], [1.25, 0.27, 11.01], [6.86, 0.83, 4.83], [6.83, 0.84, 2.15], [11.17, 9.0, 4.29], [0.64, 9.19, 11.27], [0.61, 2.83, 9.37], [6.99, 3.54, 5.72], [2.15, 1.22, 2.11], [2.23, 7.92, 4.7], [3.7, 6.29, 8.15], [4.58, 6.52, 5.46], [0.73, 3.47, 2.51], [3.61, 10.96, 11.28], [3.15, 11.3, 7.14], [8.15, 10.0, 5.33], [4.78, 3.65, 8.97], [5.48, 1.56, 11.03], [6.19, 5.43, 7.54], [10.02, 11.13, 10.91], [11.06, 2.16, 0.44], [2.58, 2.32, 4.56], [5.93, 4.42, 0.89], [8.78, 5.79, 6.28], [5.32, 11.18, 8.99], [7.24, 2.88, 8.62], [7.7, 6.05, 1.47], [6.09, 7.03, 10.99], [7.75, 9.47, 10.42], [9.3, 8.45, 7.13], [0.65, 3.81, 5.54], [4.96, 6.67, 2.17], [3.61, 5.25, 10.61], [9.87, 4.58, 1.18], [3.13, 10.4, 2.39], [5.81, 9.2, 1.26], [0.46, 10.6, 2.13], [9.96, 6.85, 3.15], [2.9, 4.86, 1.83], [1.24, 4.26, 0.11], [7.73, 2.59, 0.05], [6.08, 8.09, 8.64], [9.0, 6.5, 10.82], [3.01, 8.54, 0.93], [7.09, 3.45, 2.86], [4.87, 4.41, 3.83], [10.91, 11.05, 5.86], [9.15, 10.9, 7.9], [9.62, 8.61, 1.04], [7.15, 6.16, 4.05], [0.15, 0.23, 8.5], [4.1, 4.0, 6.46], [5.23, 1.72, 7.06], [4.08, 8.7, 6.98], [0.14, 6.6, 0.9], [9.52, 4.28, 4.21]], "Ta": [[6.15, 2.41, 1.37], [6.16, 5.3, 2.68], [5.25, 7.07, 7.27], [1.9, 10.34, 0.77], [2.42, 3.04, 1.41], [11.25, 1.19, 10.17], [11.1, 10.9, 3.8], [9.79, 6.58, 1.29], [10.39, 4.65, 6.11], [5.93, 3.52, 7.34]], "Te": [[0.5, 7.29, 3.91], [7.29, 5.58, 11.04], [2.12, 5.96, 0.3], [10.13, 9.26, 10.79], [1.02, 1.94, 5.54], [11.22, 4.52, 9.82], [8.36, 2.78, 4.68], [4.39, 8.57, 2.3], [7.36, 10.96, 3.64], [6.0, 8.92, 10.5], [7.82, 9.59, 7.15], [5.03, 11.3, 7.11], [3.17, 4.63, 8.9], [3.28, 0.52, 3.56], [10.88, 10.19, 7.5], [10.43, 3.0, 2.03], [2.66, 9.46, 5.95], [8.37, 7.19, 5.11], [7.76, 1.56, 9.89], [3.56, 5.02, 4.99], [3.89, 1.02, 10.15]]}}, "density": {"method": "The volume that VASP's r²SCAN+rVV10 gave after the learned potential's quench.", "known_error": "It was 4% from the measured density (root mean square) in 45 oxide glasses and dense films.", "g_per_cm3": 6.19}, "thermal_conductivity": {"method": "Calculated by the harmonic theory of Allen and Feldman, in r²SCAN+rVV10 without spin, by our plane-wave PAW DFT code. That relaxed the cell's atoms again at its volume, to 0.003 eV/Å, and found its force constants by perturbation theory, at 500 eV and Γ. They were interpolated to 4×4×4 wavevectors, with the long-ranged forces of the Born charges. A mode's diffusivity sums its couplings to the others by the heat flux, and we gave that sum's delta function a Gaussian's standard deviation of 1 meV, which is four spacings of the lower half of the modes. The modes have Bose–Einstein statistics, and the structure is frozen at every temperature. Anharmonicity, the long free paths of sound waves, any electrons' heat and a film's interfaces are left out.", "known_error": "It usually reads low, and it failed its check on films. For about 55 bulk oxide glasses at room temperature, it gave a median 0.8 of the measured value, and 0.65 to 1.1 for eight in ten. About a quarter of those were measured as diffusivities, which we multiplied by our own heat capacities. For 19 oxide and nitride films the median was 0.8 too, but that range was 0.5 to 1.6, and it predicted the changes between one laboratory's films no better than assuming none. In–Zn and In–Ga–Zn oxides read 0.45 to 0.75, and no oxide of Hf or Zr could be checked. Other temperatures are nearly unchecked, and the cold values can be much lower still, as Si₃N₄'s was at 100 K.", "at_300_k_w_per_m_k": 0.565, "along_x_y_and_z_at_300_k_w_per_m_k": [0.554, 0.599, 0.543], "by_temperature_w_per_m_k": {"100 K": 0.3, "150 K": 0.402, "200 K": 0.474, "250 K": 0.527, "300 K": 0.565, "400 K": 0.615, "500 K": 0.643, "600 K": 0.661}}, "dielectric_response": {"method": "Perturbation theory in r²SCAN+rVV10 by our DFT code, on a shifted 2×2×2 mesh, with the ions' part from the harmonic modes at Γ. One soft mode can dominate that part in a cell.", "known_error": "These weren't themselves checked against measurements. In 356 oxide cells both constants were a median 2% above those of a method in VASP, whose static constant erred by about 25% against measured oxides. That one was 1.6 to 1.8 times too high for five of nine films with much La or Zr, and only 0.4 to 0.6 of the four highest measured constants, those of Nb₂O₅, SrTa₂O₆, LaLuO₃ and a bismuth borate.", "electronic_dielectric_constant": 4.52, "static_dielectric_constant": 23.8, "mean_born_charges_e": {"O": -2.39, "Ta": 6.85, "Te": 4.37}}, "run_times": ["r²SCAN+rVV10 relaxation, perturbation theory with a field and Allen–Feldman sums in our DFT code (98 atoms): 604 s on 16 vCPUs (AMD EPYC)."]}